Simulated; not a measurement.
{"formula": "Ba3Ga2Sb4", "space_group": "C2/c", "property": "electric field gradients and quadrupole couplings", "method": {"name": "r²SCAN+rVV10", "program": "dft", "known_error": "In our tests on 74 crystals, 83 quadrupole couplings of various elements lay typically 10% from the measured ones, and within 25% four times in five, though small ones can be far off."}, "notes": ["The gradients are for atoms at rest. Vzz is the tensor's principal value of largest size. A coupling is the size of eQVzz/h, for the isotope's tabulated quadrupole moment Q (Stone, IAEA, INDC(NDS)-0833, 2021). A site's number counts its element's sites in the structure's order.", "Spin–orbit coupling is left out, which can move the gradients at and beside Sb. In our tests it moved some heavy elements' by next to nothing, and Bi's in Bi₂Se₃ by over half.", "The remaining notes are on the crystal's structure and ground state.", "Without spin–orbit coupling, a narrow gap in r²SCAN+rVV10 of a compound of Sb, Te, Hg or Tl can be too wide as well as too narrow.", "With spin–orbit coupling a gap in r²SCAN+rVV10 is usually too narrow, so it needn't be nearer the real one than the gap without."], "caution": "Some of these results are doubtful; see the notes after them.", "values": {"sites": {"Ba1": {"Vzz_1e21_V_per_m2": -2.8, "asymmetry": 0.28, "isotope": "137Ba", "quadrupole_coupling_size_MHz": 16.0, "highest_NQR_line_MHz": 8.08}, "Ba2": {"Vzz_1e21_V_per_m2": 3.59, "asymmetry": 0.84, "isotope": "137Ba", "quadrupole_coupling_size_MHz": 20.5, "highest_NQR_line_MHz": 11.4}, "Ga": {"Vzz_1e21_V_per_m2": 1.17, "asymmetry": 0.77, "isotope": "69Ga", "quadrupole_coupling_size_MHz": 4.83, "highest_NQR_line_MHz": 2.64}, "Sb1": {"Vzz_1e21_V_per_m2": -20.8, "asymmetry": 0.22, "Vzz_axis": "at 87° to its shortest bond (to Ga)", "isotope": "121Sb", "quadrupole_coupling_size_MHz": 273, "highest_NQR_line_MHz": 81.0}, "Sb2": {"Vzz_1e21_V_per_m2": -23.7, "asymmetry": 0.91, "Vzz_axis": "at 89° to its shortest bond (to Ga)", "isotope": "121Sb", "quadrupole_coupling_size_MHz": 311, "highest_NQR_line_MHz": 83.3}}}, "structure": {"cell": {"a": 14.946, "b": 11.566, "c": 7.437, "beta": 90.32}, "sites": [["Ba", "4e", 0, 0.1029, 0.25], ["Ba", "8f", 0.1244, 0.3757, 0.5369], ["Ga", "8f", 0.2038, 0.1178, 0.9278], ["Sb", "8f", 0.1209, 0.321, 0.0238], ["Sb", "8f", 0.1577, 0.0838, 0.5837]], "relaxed_in": "r²SCAN+rVV10", "starting_structure": "a calculated one from the Alexandria database"}, "ground_state": {"method": "r²SCAN+rVV10", "program": "dft", "energy_above_hull_meV_per_atom": 46, "magnetic_order": "none"}, "notes_on_the_results": {"notes": ["By Löwdin's projections, Sb1's p orbital along the axis of Vzz holds 1.44 electrons, and the two across it 1.17 each on average; Sb2's p orbital along the axis of Vzz holds 1.42 electrons, and the two across it 1.15 each on average. These counts move charge from anions to cations, so they compare only between sites with like neighbours, and to about 0.03 electron. In our tests such counts followed large changes of a gradient, but not always those of about 10%.", "Where the asymmetry is near 1, Vzz's sign and axis say little."]}, "run_times": {"this_property": ["r²SCAN+rVV10 single point with electric field gradients (18 atoms, 72 k-points): 21 s on 16 vCPUs (AMD EPYC).", "r²SCAN+rVV10 single point (18 atoms, 72 k-points): 17 s on 16 vCPUs (AMD EPYC).", "Together these used 10 vCPU-minutes."]}}